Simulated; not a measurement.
{"molecule": "FeMe2", "what": "How dimethyliron ionises, takes up an electron and breaks into ions, in the gas", "formula": "C2H6Fe", "ligands": {"Me": "methyl"}, "about": "Each species is calculated as one molecule in vacuum, in its lowest form found. Molecules are chosen to fill series, and some have never been made.", "series": ["The ions of MMe2, in the gas", "The ions of FeX2, in the gas", "Ions by the loss of Me from MMe2, in the gas", "Ions by the loss of X from FeX2, in the gas"], "method": {"program": "PySCF 2.15.1, with density fitting. Our own code converges most of its orbitals, by direct minimisation, moves the atoms, and does some of its sums in a faster order.", "structures": "Relaxed in ωB97X-D3(BJ) and def2-TZVP (def2-SVP on C and H past 12 atoms), with core potentials beyond Kr, and with diffuse s and p functions for an anion. Differences of its forces gave the harmonic vibrations. Hirshfeld's charges and spins rest on spherical, spin-restricted Hartree–Fock atoms in their ground configurations, with fractional fillings.", "search": "A neutral's shapes, conformers and spins were searched with the learned potential OrbMol-v2, and then with DFT. Each ion was relaxed in its likely spins, first in def2-SVP, from the neutral's structure, from forms that the potential proposed and, with up to 8 atoms, from stretched and bent ones. It's the lowest form that any start reached, even if its bonds changed. Other isomers weren't searched for, and may lie lower.", "energies": "Differences of single points on those structures, with all electrons and scalar relativity (X2C), in x2c-TZVPPall with diffuse s, p and d functions (on H, x2c-TZVPall with a diffuse s). Each electronic state is the lowest found in ωB97X-D3(BJ), and the other methods start from it. Open shells are unrestricted, and so is a singlet where that was found to lower it. The main method is ωB97M-V, whose VV10 term is added after convergence, and B2GP-PLYP is a double hybrid. Each species has the spin that is lowest in ωB97M-V, unless all three other functionals put another lower. PBE0, and r²SCAN more so, tend to spread a hole or an extra electron too widely, which makes such ions too stable. An anion counts only if it holds its electron, in ωB97M-V and at its own structure, since the energy of one that doesn't depends on the basis.", "CCSD(T)": "On BHandHLYP's determinant of the same state, in x2c-QZVPPall with diffuse s to f functions (on H, x2c-TZVPPall with diffuse s and p). The empty orbitals are cut to the natural ones with fillings over about 10⁻⁴, and MP2 adds the rest. The valence is correlated, with the outer core of groups 1 to 12 and the filled d shell of groups 13 and 14. It isn't extrapolated to a complete basis.", "shared_terms": "Every method's value includes the same spin–orbit shift, from two-component X2C with Boettger's screening, in a split-valence basis, with 30% exact and 70% non-collinear Slater exchange, whose spin part is scaled where a transition metal's spin would otherwise change. In tests that scaling itself lowered a state by up to 0.14 eV (2% of an ionisation energy), and which states had it isn't recorded. The shift can also miss much of a degenerate level's lowering, which matters most in small radicals of heavy metals. Adiabatic values and thresholds are for 0 K, with the same unscaled zero-point energies. Vertical ones have none. An affinity is positive where the anion lies below the neutral.", "neutrals_whose_search_was_refined_in_PBE0-D3(BJ)_in_dft": ["CH3"]}, "checks_against_measurements": ["On 24 measured vertical ionisation energies of transition metals' compounds (d⁰ and d¹⁰ halides and oxides, metallocenes and two carbonyls), ωB97M-V is off by a mean of 0.22 eV (2.3%), which passes the limit of 5% that was set beforehand, as do its trends. It had no case like this one, so this counts as unchecked.", "On 23 measured adiabatic ionisation energies of transition metals' compounds (small oxides, carbonyls, Cp compounds and three monofluorides), ωB97M-V is off by a mean of 0.22 eV (2.9%), which passes the limit of 5% that was set beforehand, as do its trends. It had no case like this one, so this counts as unchecked.", "On 36 measured adiabatic electron affinities of transition metals' compounds (mostly oxides and carbonyls, with only two halides), ωB97M-V is off by a mean of 0.20 eV (9.8%), which passes the limit of 12% that was set beforehand, as do its trends. It had no case like this one, so this counts as unchecked.", "On 14 measured vertical detachment energies (two thirds of them of metal halides' closed-shell anions), ωB97M-V is off by a mean of 0.13 eV (2.7%), but that is too few to judge. It gave no value for 1 more. Its mean signed error is -2.0%, and its largest is 0.22 eV. Its differences between related molecules are 17% off, and 5 of the 5 that are clearly not zero have the right sign. The other methods' mean errors are PBE0-D3(BJ) 11.1% on 14, r²SCAN-D4 15.0% on 14, B2GP-PLYP-D3(BJ) 5.4% on 14, CCSD(T) 1.2% on 14.", "On 16 measured thresholds of dissociative ionisation (of halomethanes, three hydrides and three carbonyls), ωB97M-V is off by a mean of 0.25 eV (2.1%), which passes the limit of 3% that was set beforehand, as do its trends. It had no case like this one, so this counts as unchecked.", "Vertical affinities and the other thresholds have no check of their own."], "check_of_the_search": "120 of these molecules, of up to 25 atoms, were drawn at random and calculated again from other starts, with twice the search. Of 63 main-group ones, 59 kept their ionisation energies and adiabatic affinity within 0.05 eV (about 0.5% of an ionisation energy), and in 1 a value changed by over 0.2 eV or only one search found the ion. Of 57 with a transition metal, 54 kept their ionisation energies and adiabatic affinity within 0.05 eV (about 0.5% of an ionisation energy), and in none a value changed by over 0.2 eV or only one search found the ion.", "check_in_a_second_code": "Psi4 1.11 repeated ωB97M-V's single points for 56 small molecules drawn at random, from its own first guess and with no search for the electronic state. Of 99 adiabatic ionisation energies and affinities, 88 agree within 0.02 eV (about 0.2% of an ionisation energy, or 1% of an affinity), and 9 differ by over 0.1 eV. In 8 of those Psi4's total energies are the higher, as they would be if it stopped in a higher state. The median difference is 0.3 meV. ", "doubts": ["Some of these results are doubtful; see the notes after them."], "ionisation": {"vertical_ionisation_energy": {"eV": {"ωB97M-V": 8.93, "PBE0-D3(BJ)": 8.69, "r²SCAN-D4": 8.49, "B2GP-PLYP-D3(BJ)": 8.8, "CCSD(T)": 8.95}, "agreement": "They agree on its sign, and span 0.46 eV (5% of ωB97M-V's).", "of_which_eV": {"spin–orbit": 0.0}}, "adiabatic_ionisation_energy": {"eV": {"ωB97M-V": 7.92, "PBE0-D3(BJ)": 7.82, "r²SCAN-D4": 7.42, "B2GP-PLYP-D3(BJ)": 8.1, "CCSD(T)": 7.93}, "agreement": "They agree on its sign, and span 0.68 eV (9% of ωB97M-V's).", "of_which_eV": {"zero-point": 0.06, "spin–orbit": 0.0}}, "the_ion's_relaxation_from_the_neutral's_structure_in_ωB97M-V_eV": -1.07, "the_orbital_that_is_emptied_in_ωB97M-V": {"percent_on": {"C 2p": 88, "C 2s": 7}, "rms_radius_Å": 2.1, "without_that_electron_it_is_a": "sextet"}}, "attachment": {"vertical_electron_affinity": {"eV": {"ωB97M-V": 0.94, "PBE0-D3(BJ)": 0.81, "r²SCAN-D4": 1.1, "B2GP-PLYP-D3(BJ)": 0.48, "CCSD(T)": 0.84}, "agreement": "They agree on its sign, and span 0.62 eV (66% of ωB97M-V's).", "of_which_eV": {"spin–orbit": 0.0}}, "adiabatic_electron_affinity": {"eV": {"ωB97M-V": 1.0, "PBE0-D3(BJ)": 0.86, "r²SCAN-D4": 1.15, "B2GP-PLYP-D3(BJ)": 0.54, "CCSD(T)": 0.9}, "agreement": "They agree on its sign, and span 0.61 eV (61% of ωB97M-V's).", "of_which_eV": {"zero-point": 0.06, "spin–orbit": 0.0}}, "anion's_vertical_detachment_energy": {"eV": {"ωB97M-V": 0.96, "PBE0-D3(BJ)": 0.83, "r²SCAN-D4": 1.13, "B2GP-PLYP-D3(BJ)": 0.49, "CCSD(T)": 0.85}, "agreement": "They agree on its sign, and span 0.64 eV (67% of ωB97M-V's).", "of_which_eV": {"spin–orbit": 0.0}}, "the_ion's_relaxation_from_the_neutral's_structure_in_ωB97M-V_eV": -0.01, "the_extra_electron's_orbital_in_the_relaxed_anion_in_ωB97M-V": {"percent_on": {"Fe 3d": 53, "Fe 4s": 40, "beyond the free atoms' filled and partly filled shells": 4}, "rms_radius_Å": 1.8, "without_that_electron_it_is_a": "quintet"}}, "breaking": {"a_threshold_is": "The least energy that an electron has to bring, for two parts at rest in their lowest forms. An ion can appear later than that, since no barrier or rate of breaking is calculated, and attachment happens only at the molecule's resonances, which aren't calculated either. A negative threshold means that the step gives out energy. To break a bond into neutrals or an ion pair, an electron usually has to excite the molecule first, which can take several eV more than the energy given. Only the breaks that are listed were calculated, and another, such as one within a ligand or the loss of H2 or HX, may need less.", "breaks": [{"parts": [{"species": "FeMe", "name": "methyliron", "spins": {"FeMe": "quartet", "FeMe⁺": "quintet", "FeMe⁻": "quintet"}, "in_ωB97M-V_eV": {"adiabatic ionisation energy": 7.21, "adiabatic electron affinity": 0.68}}, {"species": "CH3", "name": "methyl radical", "spins": {"CH3": "doublet", "CH3⁺": "singlet", "CH3⁻": "singlet"}, "in_ωB97M-V_eV": {"adiabatic ionisation energy": 9.74, "adiabatic electron affinity": 0.05}}], "thresholds": [{"bond dissociation energy at 0 K": "FeMe2 → FeMe + CH3", "eV": {"ωB97M-V": 2.5, "PBE0-D3(BJ)": 2.57, "r²SCAN-D4": 2.27, "B2GP-PLYP-D3(BJ)": 2.78, "CCSD(T)": 2.75}, "agreement": "They agree on its sign, and span 0.51 eV (20% of ωB97M-V's).", "of_which_eV": {"zero-point": -0.11, "spin–orbit": -0.04}}, {"dissociative ionisation": "e⁻ + FeMe2 → FeMe⁺ + CH3 + 2 e⁻", "eV": {"ωB97M-V": 9.71, "PBE0-D3(BJ)": 9.57, "r²SCAN-D4": 9.44, "B2GP-PLYP-D3(BJ)": 9.62, "CCSD(T)": 9.78}, "agreement": "They agree on its sign, and span 0.34 eV (4% of ωB97M-V's).", "of_which_eV": {"zero-point": -0.11, "spin–orbit": 0.0}, "dissociation_energy_of_FeMe2⁺_into_these_in_ωB97M-V_eV": 1.79}, {"dissociative ionisation": "e⁻ + FeMe2 → FeMe + CH3⁺ + 2 e⁻", "eV": {"ωB97M-V": 12.24, "PBE0-D3(BJ)": 12.56, "r²SCAN-D4": 12.42, "B2GP-PLYP-D3(BJ)": 12.56, "CCSD(T)": 12.56}, "agreement": "They agree on its sign, and span 0.32 eV (3% of ωB97M-V's).", "of_which_eV": {"zero-point": -0.07, "spin–orbit": -0.04}, "dissociation_energy_of_FeMe2⁺_into_these_in_ωB97M-V_eV": 4.32}, {"dissociative attachment": "e⁻ + FeMe2 → FeMe⁻ + CH3", "eV": {"ωB97M-V": 1.82, "PBE0-D3(BJ)": 1.79, "r²SCAN-D4": 1.46, "B2GP-PLYP-D3(BJ)": 1.93, "CCSD(T)": 1.84}, "agreement": "They agree on its sign, and span 0.47 eV (26% of ωB97M-V's).", "of_which_eV": {"zero-point": -0.15, "spin–orbit": 0.0}, "dissociation_energy_of_FeMe2⁻_into_these_in_ωB97M-V_eV": 2.82}, {"dissociative attachment": "e⁻ + FeMe2 → FeMe + CH3⁻", "eV": {"ωB97M-V": 2.45, "PBE0-D3(BJ)": 2.64, "r²SCAN-D4": 2.4, "B2GP-PLYP-D3(BJ)": 2.83, "CCSD(T)": 2.7}, "agreement": "They agree on its sign, and span 0.43 eV (18% of ωB97M-V's).", "of_which_eV": {"zero-point": -0.14, "spin–orbit": -0.04}, "dissociation_energy_of_FeMe2⁻_into_these_in_ωB97M-V_eV": 3.44}, {"ion pair": "e⁻ + FeMe2 → FeMe⁺ + CH3⁻ + e⁻", "eV": {"ωB97M-V": 9.65, "PBE0-D3(BJ)": 9.64, "r²SCAN-D4": 9.57, "B2GP-PLYP-D3(BJ)": 9.67, "CCSD(T)": 9.73}, "agreement": "They agree on its sign, and span 0.16 eV (2% of ωB97M-V's).", "of_which_eV": {"zero-point": -0.14, "spin–orbit": 0.0}}]}], "notes": ["In ωB97M-V the lowest dissociative ionisation here is e⁻ + FeMe2 → FeMe⁺ + CH3 + 2 e⁻, at 9.71 eV. It's the lowest in the other methods too.", "In ωB97M-V the lowest dissociative attachment here is e⁻ + FeMe2 → FeMe⁻ + CH3, at 1.82 eV. It's the lowest in the other methods too."]}, "structures": [{"species": "FeMe2", "spin": "quintet", "⟨S²⟩_in_ωB97M-V": 6.01, "spins_relaxed": ["singlet", "triplet", "quintet"], "starts_relaxed": {"by the learned potential": 30, "by DFT": 3}, "in_ωB97X-D3(BJ)": {"parts": [{"part": "Fe", "count": 1, "Hirshfeld_charge_e": 0.52, "Hirshfeld_spin": 3.88}, {"part": "Me", "count": 2, "distances_Å": {"Fe–C": 2.035}, "Hirshfeld_charge_e": -0.26, "Hirshfeld_spin": 0.06}], "angles_degrees": {"C–Fe–C": [173]}, "zero_point_energy_eV": 1.858, "atoms_Å": "Fe 0.000 0.000 0.000; C -0.085 1.597 1.258; H -0.464 1.311 2.247; H -0.738 2.394 0.884; H 0.905 2.042 1.413; C 0.226 -1.697 -1.100; H -0.290 -1.644 -2.066; H -0.168 -2.575 -0.575; H 1.282 -1.901 -1.313"}}, {"species": "FeMe2⁺", "spin": "quartet", "⟨S²⟩_in_ωB97M-V": 3.85, "spins_relaxed": ["doublet", "quartet", "sextet"], "starts_relaxed": {"by the learned potential": 28, "by DFT": 5}, "in_ωB97X-D3(BJ)": {"parts": [{"part": "Fe", "count": 1, "Hirshfeld_charge_e": 0.71, "Hirshfeld_spin": 3.12}, {"part": "Me", "count": 2, "distances_Å": {"Fe–C": 1.922}, "Hirshfeld_charge_e": 0.15, "Hirshfeld_spin": -0.06}], "angles_degrees": {"C–Fe–C": [88]}, "zero_point_energy_eV": 1.922, "atoms_Å": "Fe 0.000 0.000 0.000; C -1.595 -0.131 1.064; H -1.151 -0.849 1.777; H -2.366 -0.595 0.445; H -1.948 0.761 1.571; C -0.703 1.637 -0.719; H -0.463 2.437 -0.017; H -1.741 1.654 -1.032; H -0.022 1.635 -1.590"}}, {"species": "FeMe2⁻", "spin": "quartet", "⟨S²⟩_in_ωB97M-V": 3.85, "spins_relaxed": ["doublet", "quartet", "sextet"], "starts_relaxed": {"by the learned potential": 28, "by DFT": 5}, "in_ωB97X-D3(BJ)": {"parts": [{"part": "Fe", "count": 1, "Hirshfeld_charge_e": -0.1, "Hirshfeld_spin": 3.0}, {"part": "Me", "count": 2, "distances_Å": {"Fe–C": 2.06}, "Hirshfeld_charge_e": -0.45, "Hirshfeld_spin": 0.0}], "angles_degrees": {"C–Fe–C": [179]}, "zero_point_energy_eV": 1.803, "atoms_Å": "Fe 0.000 0.000 0.000; C -0.165 1.688 1.169; H -0.711 1.489 2.104; H -0.703 2.494 0.646; H 0.821 2.089 1.451; C 0.174 -1.666 -1.199; H -0.642 -1.728 -1.936; H 0.151 -2.599 -0.614; H 1.119 -1.664 -1.764"}}], "notes_on_the_results": {"doubts": ["In the reference determinant of CCSD(T), FeMe2⁺ is a mixture of spins (⟨S²⟩ is 4.06, against 3.75 for a pure quartet), which makes CCSD(T) and B2GP-PLYP-D3(BJ) less sure.", "In the reference determinant of CCSD(T), FeMe2⁻ is a mixture of spins (⟨S²⟩ is 4.17, against 3.75 for a pure quartet), which makes CCSD(T) and B2GP-PLYP-D3(BJ) less sure.", "In the reference determinant of CCSD(T), FeMe is a mixture of spins (⟨S²⟩ is 4.38, against 3.75 for a pure quartet), which makes CCSD(T) and B2GP-PLYP-D3(BJ) less sure.", "In the reference determinant of CCSD(T), FeMe2⁻ at the neutral's structure is a mixture of spins (⟨S²⟩ is 4.17, against 3.75 for a pure quartet), which makes CCSD(T) and B2GP-PLYP-D3(BJ) less sure."]}, "run_times": ["search over shapes, conformers and spins, with the learned potential OrbMol-v2, 2 runs (5 to 9 atoms): 14 to 24 s each on 4 vCPUs (AMD EPYC, Intel Xeon).", "ωB97X-D3(BJ) relaxations of a neutral species, with its vibrations, and its single points in four functionals and with spin–orbit coupling, and its ions at that structure, its Hartree–Fock orbitals and its dipole in small fields, in PySCF, 3 runs (4 to 9 atoms): 35 to 708 s each on 4 vCPUs (AMD EPYC).", "CCSD(T) in a quadruple-zeta basis, in PySCF, 9 runs (5 to 9 atoms): 112 to 673 s each on 8 vCPUs (AMD EPYC, Intel Xeon).", "search over the ions' shapes, conformers and spins, with the learned potential OrbMol-v2, 3 runs (4 to 9 atoms): 15 to 34 s each on 4 vCPUs (AMD EPYC).", "ωB97X-D3(BJ) relaxations of a cation, with its vibrations, and its single points in four functionals and with spin–orbit coupling, in PySCF, 3 runs (4 to 9 atoms): 17 to 708 s each on 4 vCPUs (AMD EPYC).", "ωB97X-D3(BJ) relaxations of an anion, with its vibrations, and its single points in four functionals and with spin–orbit coupling, in PySCF, 3 runs (4 to 9 atoms): 29 to 550 s each on 4 vCPUs (AMD EPYC).", "CCSD(T) in a quadruple-zeta basis, in PySCF, 3 runs (4 atoms): 9 to 14 s each on 4 vCPUs (AMD EPYC)."]}